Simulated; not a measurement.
{"formula": "Li3Sr2USe6", "space_group": "C2/m", "property": "altermagnetism and spin splitting", "method": {"name": "r²SCAN+rVV10", "program": "dft", "known_error": "Its classing of a given order agreed with a second analysis for all 137 antiferromagnets in our tests, so it is as sure as the calculated order and structure."}, "notes": ["In the calculated order, spins are opposed in all of the U–U pairs at 6.80 Å and in none at 7.29 Å. The real crystal's pattern can be another.", "The values leave out spin–orbit coupling.", "The remaining notes are on the crystal's structure and ground state.", "A partly filled 5f shell has several states in r²SCAN, and a calculation can end in one that is up to 0.1 eV per atom above the lowest, with another gap and another ranking of the magnetic orders.", "The moments on uranium are the spins alone, without the orbital moment, which opposes the spin and is usually as large or larger. The real moments on uranium, and their order, may be quite different, or they may vanish.", "r²SCAN puts the filled 5f levels of uranium too high and the empty ones too low, so the real gap may be much wider than r²SCAN's.", "With spin–orbit coupling a gap in r²SCAN+rVV10 is usually too narrow, so it needn't be nearer the real one than the gap without.", "r²SCAN+rVV10 can choose the wrong magnetic order, or give one to a crystal that really has none."], "caution": "The crystal's structure or ground state is in some doubt; see the notes after the results.", "structure": {"cell": {"a": 7.289, "b": 12.988, "c": 6.798, "beta": 109.58}, "sites": [["Li", "2a", 0, 0, 0], ["Li", "4g", 0, 0.3663, 0], ["Sr", "4h", 0, 0.1711, 0.5], ["U", "2d", 0, 0.5, 0.5], ["Se", "4i", 0.2653, 0, 0.7452], ["Se", "8j", 0.2306, 0.3511, 0.7609]], "relaxed_in": "r²SCAN+rVV10", "starting_structure": "a calculated one from the Alexandria database"}, "values": {"is_altermagnet": false, "largest_spin_moment_within_a_sphere_μB": 1.35}, "ground_state": {"method": "r²SCAN+rVV10", "program": "dft", "energy_above_hull_meV_per_atom": 20, "magnetic_order": "antiferromagnetic"}, "notes_on_the_results": {"notes": ["It isn't an altermagnet, since a translation takes one spin's atoms to the other's, which makes the two spins' bands the same at every k-point. None of the orders that were searched is one.", "The remaining notes are on the crystal's structure and ground state.", "The ground state's band edges weren't searched for again with spin–orbit coupling, so its gap with that may be too wide."]}}